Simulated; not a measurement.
{"formula": "BaAu2F12", "space_group": "P-43m", "property": "lattice thermal conductivity", "of": {"temperature_K": 300}, "method": {"name": "harmonic phonons by finite displacements in r²SCAN", "program": "Our DFT code for the forces and phonopy 4.13 for the interpolation, with our own scripts for the force constants and sums", "known_error": "In our tests of r²SCAN, 11 of 136 crystals with a measured structure had an imaginary mode, and in 7 crystals whose lowest mode was at 20i to 73i cm⁻¹, VASP's lay within 9 cm⁻¹ of it."}, "notes": ["The values leave out spin–orbit coupling.", "The remaining notes are on the crystal's structure and ground state.", "A real form can lie above another if it is made at high pressure or temperature. DFT can also misrank two forms, as r²SCAN puts rutile above anatase, and hcp Co above bcc.", "In our tests on compounds of Rh, Ir, Pd, Pt or Au with oxygen or a halogen, the gap in r²SCAN was typically 30 to 50% narrower than HSE06's, which may itself be too wide.", "With spin–orbit coupling a gap in r²SCAN is usually too narrow, so it needn't be nearer the real one than the gap without."], "caution": "Some of these results are doubtful; see the notes after them.", "structure": {"cell": {"a": 10.267}, "sites": [["Ba", "1a", 0, 0, 0], ["Ba", "3d", 0.5, 0, 0], ["Au", "4e", 0.2141, 0.2141, 0.2141], ["Au", "4e", 0.7164, 0.7164, 0.7164], ["F", "12i", 0.0858, 0.0858, 0.2654], ["F", "12i", 0.1578, 0.1578, 0.6496], ["F", "12i", 0.3356, 0.3356, 0.1507], ["F", "12i", 0.4049, 0.4049, 0.7804]], "relaxed_in": "r²SCAN", "starting_structure": "a measured one from the Crystallography Open Database"}, "values": {"conductivity_W_per_m_K": null}, "ground_state": {"method": "r²SCAN", "program": "our DFT code", "energy_above_hull_meV_per_atom": 39, "magnetic_order": "none"}, "notes_on_the_results": {"notes": ["No conductivity was calculated, since the Boltzmann equation needs every phonon to be real.", "There are imaginary modes at 4 of the 4 wavevectors that were calculated. The lowest calculated mode is 55i cm⁻¹ at Γ. It has 98% of its kinetic energy on F. F moves furthest. So the crystal would distort at 0 K, unless zero-point motion prevents it. Heat can make such a structure stable, which harmonic phonons can't show.", "The remaining notes are on the crystal's structure and ground state.", "The crystal's relaxation moved far from the starting structure.", "Its volume ends 12% larger than in the measured structure from which it began, which is beyond the usual error.", "The crystal lies 39 meV per atom above another structure of this formula, one built by analogy with a form of BaSb₂F₁₂, in space group P1.", "The ground state's band edges weren't searched for again with spin–orbit coupling, so its gap with that may be too wide."]}, "run_times": {"this_property": ["Our DFT code, r²SCAN single point, 85 runs: from 35 s (60 atoms, 32 k-points) to 6.1 min (120 atoms, 16 k-points) on 16 vCPUs, summing to 4.3 h.", "Our DFT code, r²SCAN DFPT permittivity and Born charges with their ground state (60 atoms, 3×3×3 k-mesh, further k-points of its own for the field's response): 2.2 min on 16 vCPUs (AMD EPYC).", "phonopy, phonon spectrum and thermal properties from given force constants (60 atoms): 8 s on 4 vCPUs (AMD EPYC).", "phonopy, phonon density of states from given force constants (60 atoms): 3 s on 4 vCPUs (AMD EPYC).", "Together these used 69 vCPU-hours."]}}